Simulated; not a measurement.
{"formula": "KNaTa2O6", "space_group": "P4/mmm", "property": "refractive index and optical absorption", "method": {"name": "r²SCAN by independent particles, moved to HSE06's gap, without excitons, local fields, phonons or spin–orbit coupling", "program": "dft", "known_error": "In our tests on 54 crystals with direct gaps over 1.2 eV, it missed the refractive index measured below the gap by 3% on average, while Abbe numbers were about a quarter too high, and absorption near the edge was often only half the measured."}, "notes": ["The onsets share the error of HSE06's gap. In our tests on 25 oxides of early transition metals to which it gave 2 to 4 eV, HSE06 missed the measured gap, mostly an edge of absorption, by 0.4 eV on average, and was usually too wide.", "The remaining notes are on the crystal's structure and ground state.", "The gap in r²SCAN is typically 20 to 30% too narrow, by our tests.", "With spin–orbit coupling a gap in r²SCAN is usually too narrow, so it needn't be nearer the real one than the gap without."], "caution": "Some of these results are doubtful; see the notes after them.", "values": {"refractive_index_at_long_wavelengths": 2.08, "electronic_permittivity": 4.33, "refractive_index_at_589_nm": 2.15, "birefringence_at_long_wavelengths": 0.0, "birefringence_at_589_nm": 0.0, "abbe_number": 23, "onset_of_direct_absorption_at_1_per_μm_eV": 4.38, "onset_above_band_gap_eV": 0.72, "onset_of_direct_absorption_at_10_per_μm_eV": 4.55, "direct_absorption_at_589_nm_per_μm": 0, "efficiency_of_an_ideal_solar_cell_0.5_μm_thick_by_direct_absorption_percent": 0.0}, "structure": {"cell": {"a": 5.612, "c": 3.967}, "sites": [["K", "1a", 0, 0, 0], ["Na", "1c", 0.5, 0.5, 0], ["Ta", "2e", 0, 0.5, 0.5], ["O", "2f", 0, 0.5, 0], ["O", "4k", 0.2521, 0.2521, 0.5]], "relaxed_in": "r²SCAN", "starting_structure": "a calculated one, made by putting other elements into a structure from the Materials Project or the Crystallography Open Database and relaxing it with the learned potential PET-OMat"}, "ground_state": {"method": "r²SCAN", "program": "dft", "energy_above_hull_meV_per_atom": 13, "magnetic_order": "none"}, "notes_on_the_results": {"notes": ["Every transition is moved up by 0.95 eV, which makes the least direct gap 3.69 eV, as in HSE06. The band gap in HSE06 is 3.66 eV, and without phonons nothing is absorbed between the two.", "The transition across r²SCAN's least direct gap, at Γ, is forbidden or nearly so: its Kane energy 2|p|²/m is under 0.01 eV. The first transition at that point whose mean Kane energy is 1 eV or more lies 0.67 eV higher.", "Direct absorption that is under 1 per μm, but can still matter in a thick piece, begins at the least direct gap of 3.69 eV.", "Up to 11 eV, the mean ε₂, smoothed by 0.1 eV, has a peak of 6.2 at 7.6 eV.", "Spin–orbit coupling, which is left out, narrows the least direct gap by 0.13 eV, and may move the onsets by as much."]}, "run_times": {"this_property": ["HSE06 single point (10 atoms, 64 k-points): 5 s on 16 vCPUs (AMD EPYC).", "r²SCAN single point with independent-particle optics (10 atoms, 175 k-points, 79 bands, k·p interpolation between the k-points): 42 s on 4 vCPUs (Intel Xeon).", "r²SCAN single point with independent-particle optics (10 atoms, 175 k-points, 1 k-point for the optics, 26 empty bands): 13 s on 4 vCPUs (Intel Xeon).", "Together these used 5.0 vCPU-minutes."]}}